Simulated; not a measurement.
{"material": "amorphous Zr₂Al₂O₇", "defect": "Al vacancy", "method": "These results are calculated by density functional theory, in the hybrid HSE06 unless a key names another functional. The film is modelled by 6 periodic cells, with no surface, which were chosen from 8 for a low energy and a wide gap. First the learned potential PET-MAD-S 1.6 quenched them from the melt at about 60 K/ps, with springs to keep hot anions from pairing. r²SCAN then aged each by keeping whichever of over 100 local disturbances lowered it, and r²SCAN+rVV10 relaxed it to zero stress. Plain r²SCAN then relaxed its atoms once more. Each site is a random Al atom of a cell. The film only relaxes about the defect, and isn't melted or annealed with it. The search can move the defect by a bond or more, and to another place at each charge. Our plane-wave PAW DFT code relaxed each charge at fixed volume and spin, first in r²SCAN (500 eV) from distorted starts and from the neighbouring charges' structures, and then in HSE06 (450 eV) from the best of those, at Γ. Spin–orbit coupling and zero-point motion are left out. Charged cells have Kumagai and Oba's correction, and vertical levels that of Gake et al., both in our own code, with the film's dielectric constants from perturbation theory in r²SCAN, at Γ in one to three of its cells.", "known_error": "In our tests, mostly on vacancies, H and main-group guests in oxides and nitrides, a site's thermodynamic level in HSE06 moved by 0.05 eV in VASP at the same structures (root mean square), by 0.2 in a cell four times as large, and by 0.2 with 60% more starts, which moved a mean of six sites by 0.1. Most hardly moved, and a few by 1 eV or more. Those starts moved HSE06's vertical levels by 0.4 eV, and formation energies in both HSE06 and r²SCAN by 0.2, apart from two sites in Si₃N₄. Where we compared them, HSE06's gaps of such cells lay from about 1.5 eV under measured ones (SiO₂ and AlN) to about 1 over (Nb₂O₅), so whether a level near an edge is in a real film's gap isn't settled.", "check_against_measurements": "In HSE06, eleven vertical levels in amorphous oxides were 0.9 eV from measured absorption, photoemission and detrapping energies (root mean square), which misses our bar of 0.6, though an absorption also has the attraction that these leave out. The error in a change was 1.2 eV, against 2.1 for predicting none. HSE06's thermodynamic levels in two silicate glasses failed against redox potentials in melts: under 80% of pairs were in order, and changes were worse than predicting none. A melt compensates each charge and these cells don't, and the errors follow the defect's charge, by about 1 eV for each unit.", "definitions": "A level is the Fermi level at which two relaxed charges are equal in energy, whatever barrier lies between them. A vertical level keeps the atoms of its first charge, and has no attraction between electron and hole. Each method's edges are its own highest filled and lowest empty levels of the same cell with nothing added. They can be tail states, and they and the film's own traps can lie on the miscoordinated atoms that a fast quench leaves. U is the level at which a charge gains an electron less that at which it loses one. It is given only at sites where every carrier is on or beside the defect, so its mean needn't be the difference of the mean levels. A carrier counts as spread if under about half of it lies in a sphere of 15 atoms' volume. So small a cell can't hold a shallow, hydrogen-like state. A state with no unpaired electron is spin-restricted. Each method has its own state of each charge, which is the lowest that it found, except that one with a spread carrier has to be 0.7 eV lower to count, and one with a carrier trapped elsewhere 0.5 eV. Charges that weren't tried can be lower, as the film itself can trap further carriers. A bond is any contact within 0.45 Å of the covalent radii's sum that no third atom bridges at over 80°. Formation energies have the Fermi level at the method's own valence edge, and exchange atoms with fcc Al. They leave out what the glass itself gained, where undoing the defect shows a gain. An atom's spin or share is that in its Voronoi cell.", "charges_tried": ["−1", "−2", "−3"], "site": "3 of 6", "place_angstrom": [8.04, 8.99, 10.18], "bonds_of_the_Al_that_was_there_in_r2scan": "O at 1.78, O at 1.79, O at 1.84, O at 1.92, O at 1.92 Å", "the_host_cells_atoms_by_number_of_bonds_in_r2scan": {"Al": {"4": 6, "5": 11, "6": 3}, "O": {"2": 1, "3": 41, "4": 27, "5": 1}, "Zr": {"6": 5, "7": 9, "8": 6}}, "structure_before_relaxing_made_from_the_r2scan_host": {"lattice_angstrom": [[10.714, -0.112, -0.117], [-0.111, 10.955, 0.181], [-0.117, 0.184, 10.579]], "positions_angstrom": {"Al1": [8.22, 5.97, 4.53], "Al2": [-0.12, 9.54, 8.45], "Al3": [1.67, 11.92, 8.99], "Al4": [3.03, 5.37, 9.95], "Al5": [2.36, 6.04, 5.57], "Al6": [3.88, 1.42, 3.73], "Al7": [2.24, 8.37, 7.06], "Al8": [3.09, 9.42, 4.25], "Al9": [5.32, 5.04, 1.35], "Al10": [0.44, 10.5, 5.94], "Al11": [8.19, 6.18, 1.5], "Al12": [6.21, 10.92, 4.42], "Al13": [10.07, 7.25, 6.2], "Al14": [9.05, 4.87, 7.51], "Al15": [2.43, 8.72, 9.98], "Al16": [0.48, 9.7, 2.77], "Al17": [6.4, 0.67, 9.99], "Al18": [9.58, 0.92, 4.0], "Al19": [10.27, 1.46, 7.39], "O20": [3.46, 7.43, 6.14], "O21": [1.35, 4.75, 6.34], "O22": [5.18, 2.95, 7.46], "O23": [4.55, 4.38, 10.53], "O24": [7.58, 3.0, 1.59], "O25": [10.49, 10.19, 4.18], "O26": [0.03, 1.33, 9.42], "O27": [7.52, 8.66, 8.51], "O28": [3.18, 10.85, 3.2], "O29": [9.52, 5.05, 0.88], "O30": [9.71, 9.64, 9.77], "O31": [1.08, 7.31, 6.11], "O32": [3.54, 7.08, 9.63], "O33": [7.69, 10.77, 10.78], "O34": [8.66, 0.64, 7.5], "O35": [5.28, 4.23, 2.88], "O36": [8.04, 10.95, 4.48], "O37": [4.25, 8.09, 3.63], "O38": [9.62, 4.55, 9.16], "O39": [3.62, 9.01, 1.01], "O40": [9.45, 2.41, 0.06], "O41": [1.24, 5.3, 9.75], "O42": [9.86, 9.13, 6.68], "O43": [9.32, 5.28, 5.77], "O44": [4.66, 10.03, 5.07], "O45": [3.22, 2.28, 2.34], "O46": [9.79, 1.19, 2.27], "O47": [10.56, 1.17, 5.52], "O48": [6.85, 3.41, 5.56], "O49": [5.54, 9.14, 7.09], "O50": [0.85, 3.25, 1.36], "O51": [8.86, 7.26, 0.18], "O52": [2.43, 5.87, 3.78], "O53": [8.99, 2.66, 4.07], "O54": [9.31, 3.02, 7.04], "O55": [4.94, 0.8, 0.14], "O56": [1.74, 8.62, 3.27], "O57": [7.41, 7.53, 2.46], "O58": [2.77, 5.2, 1.28], "O59": [2.07, 10.51, 10.01], "O60": [8.18, 5.06, 3.06], "O61": [6.55, 6.13, 5.12], "O62": [6.73, 2.38, 9.48], "O63": [6.9, 5.35, 0.56], "O64": [1.14, 8.31, 8.6], "O65": [1.11, 2.54, 7.71], "O66": [3.78, 1.5, 5.49], "O67": [9.22, 7.45, 4.58], "O68": [6.28, -2.27, 10.36], "O69": [6.42, 0.61, 5.99], "O70": [7.17, 8.8, 5.33], "O71": [0.19, 4.42, 3.54], "O72": [3.35, 1.3, 7.99], "O73": [9.58, 9.36, 1.94], "O74": [1.88, 2.93, 4.71], "O75": [3.47, 9.21, 8.28], "O76": [1.38, 7.54, 0.54], "O77": [9.65, 6.64, 7.86], "O78": [4.77, 6.65, 1.66], "O79": [1.06, -0.05, 1.41], "O80": [2.39, 2.13, 10.19], "O81": [5.61, 6.62, 7.51], "O82": [6.43, 9.87, 2.97], "O83": [0.66, 10.96, 7.73], "O84": [7.36, 4.45, 8.02], "O85": [3.86, 4.81, 5.86], "O86": [3.2, 4.16, 8.53], "O87": [5.94, 11.2, 8.5], "O88": [2.13, 9.81, 5.86], "O89": [5.67, 1.46, 3.52], "Zr90": [3.04, 0.32, 0.98], "Zr91": [10.71, 3.5, 5.26], "Zr92": [9.77, 0.45, 11.0], "Zr93": [5.72, 4.83, 6.61], "Zr94": [4.5, 0.0, 6.83], "Zr95": [7.2, 2.18, 7.24], "Zr96": [2.76, 7.1, 2.16], "Zr97": [7.54, 9.91, 7.02], "Zr98": [5.23, 8.06, 8.8], "Zr99": [9.63, 3.32, 2.13], "Zr100": [2.14, 3.94, 2.8], "Zr101": [8.36, 9.04, 3.54], "Zr102": [10.45, 6.58, 9.86], "Zr103": [5.53, 8.5, 1.83], "Zr104": [5.37, 7.84, 5.46], "Zr105": [7.83, 4.01, 10.19], "Zr106": [4.36, 2.7, 9.4], "Zr107": [0.49, 3.38, 9.95], "Zr108": [6.79, 3.18, 3.46], "Zr109": [2.87, 3.12, 6.61]}}, "gap_in_hse06_ev": 5.06, "gap_in_r2scan_ev": 3.94, "levels": [{"charges": "−1/−2", "above_valence_edge_in_hse06_ev": 2.36, "below_conduction_edge_in_hse06_ev": 2.7, "above_valence_edge_in_r2scan_ev": 1.38}, {"charges": "−2/−3", "above_valence_edge_in_hse06_ev": 1.96, "below_conduction_edge_in_hse06_ev": 3.11, "above_valence_edge_in_r2scan_ev": 1.27}, {"charges": "−1/−3", "above_valence_edge_in_hse06_ev": 2.16, "below_conduction_edge_in_hse06_ev": 2.9, "above_valence_edge_in_r2scan_ev": 1.33}], "vertical_levels": [{"from_charge": "−2", "to_charge": "−3", "above_valence_edge_in_hse06_ev": 3.74, "below_conduction_edge_in_hse06_ev": 1.32}, {"from_charge": "−3", "to_charge": "−2", "above_valence_edge_in_hse06_ev": 0.57, "below_conduction_edge_in_hse06_ev": 4.5}], "u_by_charge_in_hse06_ev": {"−2": -0.41}, "states_in_hse06": [{"charge": "−1", "unpaired_electrons": 0, "carriers": "on or beside the defect", "lowest_of_the_charges_tried_at_fermi_levels": "below 2.16 eV", "formation_energy_in_r2scan_ev": 11.21, "correction_included_in_hse06_ev": 0.27, "new_bonds_between_anions": ["O30–O51 at 1.43 Å"], "other_minima": [{"uncorrected_energy_over_this_in_hse06_ev": 0.44, "unpaired_electrons": 0}, {"uncorrected_energy_over_this_in_hse06_ev": 1.33, "unpaired_electrons": 2}], "unpaired_electrons_tried_in_either_method": [0, 2], "starts": {"HSE06": 3, "r²SCAN": 21}, "largest_force_ev_per_angstrom": 0.021, "relaxed_positions_of_atoms_that_moved_over_0.15_angstrom": {"Al9": [5.13, 5.03, 1.33], "Al11": [8.01, 6.08, 1.65], "Al17": [6.21, 0.15, 10.05], "O27": [7.33, 8.54, 8.53], "O29": [9.48, 5.57, 0.82], "O30": [9.86, 9.77, 9.86], "O33": [7.63, 11.26, 11.01], "O36": [8.04, 11.01, 4.28], "O40": [9.49, 2.55, 0.14], "O46": [9.95, 1.32, 2.32], "O50": [0.86, 3.48, 1.34], "O51": [9.73, 8.18, -0.66], "O57": [7.46, 7.62, 2.25], "O58": [3.04, 5.16, 1.3], "O62": [6.7, 2.51, 9.39], "O68": [5.81, -1.61, 10.26], "O76": [1.51, 7.45, 0.53], "O81": [5.52, 6.67, 7.36], "Zr92": [9.62, 0.5, 11.09], "Zr97": [7.5, 9.84, 7.18]}}, {"charge": "−2", "unpaired_electrons": 1, "carriers": "on or beside the defect", "formation_energy_in_r2scan_ev": 12.59, "correction_included_in_hse06_ev": 0.74, "atoms_with_most_spin": [{"atom": "O51", "spin": 0.7, "from_where_the_vacancy_was_made_angstrom": 2.2, "bonds": "Al at 1.84, Zr at 2.04 Å"}, {"atom": "O29", "spin": 0.25, "from_where_the_vacancy_was_made_angstrom": 4.2, "bonds": "Al at 1.85, Zr at 2.13, Zr at 2.30, Zr at 2.65 Å"}], "other_minima": [{"uncorrected_energy_over_this_in_hse06_ev": 0.7, "unpaired_electrons": 1}], "unpaired_electrons_tried_in_either_method": [1], "starts": {"HSE06": 3, "r²SCAN": 11}, "largest_force_ev_per_angstrom": 0.026, "relaxed_positions_of_atoms_that_moved_over_0.15_angstrom": {"Al17": [6.19, 0.12, 10.07], "O27": [7.31, 8.49, 8.55], "O33": [7.61, 11.18, 11.0], "O36": [8.03, 10.97, 4.31], "O39": [3.5, 8.97, 1.11], "O51": [9.22, 6.98, 0.39], "O62": [6.67, 2.53, 9.39], "O68": [5.78, -1.65, 10.29], "O81": [5.49, 6.65, 7.38], "Zr92": [9.63, 0.24, 10.91], "Zr97": [7.49, 9.84, 7.24], "Zr102": [10.62, 6.61, 9.71]}}, {"charge": "−3", "unpaired_electrons": 0, "lowest_of_the_charges_tried_at_fermi_levels": "above 2.16 eV", "formation_energy_in_r2scan_ev": 13.87, "correction_included_in_hse06_ev": 1.41, "unpaired_electrons_tried_in_either_method": [0], "starts": {"HSE06": 2, "r²SCAN": 8}, "largest_force_ev_per_angstrom": 0.013, "relaxed_positions_of_atoms_that_moved_over_0.15_angstrom": {"Al17": [6.19, 0.12, 10.07], "O27": [7.29, 8.51, 8.54], "O29": [9.48, 4.85, 0.9], "O33": [7.59, 11.19, 11.02], "O36": [8.03, 10.96, 4.31], "O39": [3.5, 8.97, 1.11], "O51": [9.16, 7.11, 0.27], "O62": [6.66, 2.52, 9.38], "O68": [5.77, -1.64, 10.28], "O81": [5.49, 6.66, 7.37], "Zr92": [9.61, 0.29, 10.9], "Zr97": [7.49, 9.84, 7.23]}}]}